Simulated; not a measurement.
{"formula": "MgAgAu2Zn2", "space_group": "P-3m1", "property": "electric field gradients and quadrupole couplings", "method": {"name": "r²SCAN", "program": "dft", "known_error": "These runs use's own PAW data, which differ from the ground state's."}, "notes": ["The gradients are for atoms at rest. Vzz is the tensor's principal value of largest size. A coupling is the size of eQVzz/h, for the isotope's tabulated quadrupole moment Q (Stone, IAEA, INDC(NDS)-0833, 2021).", "Spin–orbit coupling is left out, which can move the gradients at and beside Au. In our tests it moved some heavy elements' by next to nothing, and Bi's in Bi₂Se₃ by over half."], "caution": "Some of these results are doubtful; see the notes after them.", "values": {"sites": {"Mg": {"Vzz_1e21_V_per_m2": -0.6, "asymmetry": 0.0, "isotope": "25Mg", "quadrupole_coupling_size_MHz": 2.9, "highest_NQR_line_MHz": 0.871}, "Ag": {"Vzz_1e21_V_per_m2": 1.55, "asymmetry": 0.0}, "Au": {"Vzz_1e21_V_per_m2": 9.6, "asymmetry": 0.0, "Vzz_axis": "along c (towards a neighbouring Zn)", "isotope": "197Au", "quadrupole_coupling_size_MHz": 127, "highest_NQR_line_MHz": 63.5}, "Zn": {"Vzz_1e21_V_per_m2": 3.2, "asymmetry": 0.0, "isotope": "67Zn", "quadrupole_coupling_size_MHz": 9.45, "highest_NQR_line_MHz": 2.83}}}, "structure": {"cell": {"a": 4.493, "c": 5.632}, "sites": [["Mg", "1a", 0, 0, 0], ["Ag", "1b", 0, 0, 0.5], ["Au", "2d", "1/3", "2/3", 0.2329], ["Zn", "2d", "1/3", "2/3", 0.7233]], "relaxed_in": "r²SCAN", "starting_structure": "a calculated one from the Alexandria database"}, "ground_state": {"method": "r²SCAN", "program": "dft", "energy_above_hull_meV_per_atom": 0, "magnetic_order": "none"}, "notes_on_the_results": {"notes": ["At Au, a coarser mesh of k-points changes the gradient by 5%.", "By Löwdin's projections in the DFT code, Au's d orbitals hold 9.80 electrons, and dxy + dx²−y² − (dxz + dyz)/2 − dz² is −0.02, with z along the axis of Vzz. These counts move charge from anions to cations, so they compare only between sites with like neighbours, and to about 0.03 electron. A positive imbalance makes Vzz more positive, but uneven p orbitals, which aren't counted, often outweigh it.", "The gradient at Au is less sure than the known error says. Those of linear gold(I) were 11 to 38% too small, and those of square-planar gold(III) up to 1.9 mm/s off, most of all where the measured one is near zero.", "At Mg, Ag and Zn, a coarser mesh of k-points may change the gradient by up to a quarter, or by 0.04 × 10²¹ V/m² where it is small."]}, "run_times": {"this_property": ["r²SCAN single point with electric field gradients (6 atoms, 3,888 k-points): 36 s on 4 vCPUs (Intel Xeon).", "r²SCAN single point with electric field gradients on a coarser k-mesh as a check (6 atoms, 2,304 k-points): 22 s on 4 vCPUs (Intel Xeon).", "r²SCAN single point (6 atoms, 972 k-points): 22 s on 4 vCPUs (AMD EPYC).", "Together these used 5.3 vCPU-minutes."]}}